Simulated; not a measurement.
{"reaction": "Ti(OMe)4 + H2 → TiH(OMe)3 + MeOH", "what": "Exchange of OMe in tetramethoxotitanium with H2, in the gas", "ligands": {"OMe": "methoxo"}, "about": "Each species is calculated as one uncharged molecule in vacuum, in its lowest form found, whatever its form in a real solid, liquid or vapour. Molecules are chosen to fill series, and some have never been made.", "series": ["Exchange of X in Ti(OMe)3X with H2, in the gas", "Exchange of X in TiX4 with H2, in the gas", "Exchange of OMe in Ti(OMe)3Z with H2, in the gas", "Exchange of OMe in Ti(OMe)4 with a co-reactant, in the gas"], "method": {"program": "The DFT code, in Gaussian basis sets, with all electrons and scalar relativity (X2C).", "structures": "Shapes, conformers and spins were searched with the learned potential OrbMol-v2. The lowest few of each spin were then relaxed in PBE0-D3(BJ), which also gave the harmonic vibrations. That used x2c-TZVPPall on C and H, and the energies' basis on other atoms.", "energies": "Single points on those structures, each with a search for lower electronic states, in x2c-TZVPPall (quadruple zeta from K on) with added diffuse functions, and with no counterpoise correction. Open shells are unrestricted, and so is a singlet where that lowers it. Each species has the spin that is lowest in ωB97M-V, which is the main method. ωB97M(2) is a double hybrid.", "CCSD(T)": "On restricted Hartree–Fock orbitals, in x2c-TZVPPall, plus MP2's change on going to x2c-QZVPPall with added diffuse functions. Hf to Hg instead have cc-pwCVTZ-PP and cc-pwCVQZ-PP, with core potentials. The valence is correlated, with any shells just under it, and the rest is frozen. It isn't extrapolated to a complete basis.", "thermal_terms": "An ideal gas at 1 bar, of rigid rotors with PBE0-D3(BJ)'s unscaled harmonic vibrations. The entropy of modes under about 100 cm⁻¹ is damped by Grimme's formula. Only one conformer counts, so entropies and free energies of floppy molecules are rough. All the methods share these terms, and the spin–orbit shift.", "charges_and_bond_orders": "Intrinsic charges and spin populations come from the DFT code's own form of intrinsic atomic orbitals, and bond orders are Wiberg–Mayer indices in similar orbitals.", "spin_orbit_coupling": "Only degenerate radicals' first-order lowering is counted, from their PBE0 orbitals, or for a free atom from the DFT code's built-in PBE atom."}, "check_against_measurements": "This reaction counts as unchecked, as the check had too few cases like it. On 30 measured exchange enthalpies (nearly all the mean, per ligand, of replacing all of a centre's halides, methyls or hydrides with HF or water), ωB97M-V is off by a mean of 5 kJ/mol (11%), and passes the marks that were set beforehand.", "check_of_the_search": "Of 139 random reactions that were searched again, with 2.5 times the effort and other random starts, 0 of 263 species and 2 of 32 saddles came out over 4 kJ/mol lower. The largest fall in a barrier was 41 kJ/mol (13%). The reaction enthalpies moved by a mean of 0.1 kJ/mol (0.04%). That leaves out 1 whose repeat hadn't ended.", "products_less_reactants": {"enthalpy_at_298_K_kJ_per_mol": {"ωB97M-V": 129.2, "PBE0-D3(BJ)": 132.7, "r²SCAN-D4": 150.2, "ωB97M(2)": 136.7, "CCSD(T)": 137.7}, "agreement": "The 5 values agree on its sign. They span 21 kJ/mol, or 16% of ωB97M-V's.", "its_parts_kJ_per_mol": {"ωB97M-V electronic energy": 118.2, "spin–orbit shift": 0.0, "PBE0-D3(BJ) zero-point energy": 17.6, "heating to 298 K": -6.6}, "PBE0-D3(BJ)_entropy_at_298_K_J_per_mol_K": 40, "ωB97M-V_Gibbs_energy_at_1_bar_kJ_per_mol": {"298 K": 117, "500 K": 107, "700 K": 97}, "D3(BJ)_dispersion's_part_of_PBE0's_value_kJ_per_mol": 6.5}, "barrier": {"path": "One step, in the reactant's spin, in which one molecule of the co-reactant binds to the centre, and passes a hydrogen to the leaving ligand's donor atom. No other mechanism was searched, and one may be faster.", "search": "It's the lowest found in 40 tries with the learned potential OrbMol-v2, refined in PBE0-D3(BJ). Only the potential's own saddle, which lies close by, was followed downhill to both sides.", "check_against_measurements": "This kind of step is unchecked, as the check had no such case. A check on 9 measured activation energies (of β-hydride elimination from alkyls of B, Al and Ga, and of the decay of SiH4, Si2H6 and GeH4) missed its marks, as only 5 gave a saddle in PBE0. With ωB97M-V added for such saddles, 9 of the same cases give one, and ωB97M-V is off by a mean of 10 kJ/mol (6.3%), and most on Si2H6, whose saddle lies under its products. Its changes between like molecules are 83% off, and too few are clear for a verdict.", "from_the_separate_reactants_to_the_saddle_without_tunnelling": {"enthalpy_at_298_K_kJ_per_mol": {"ωB97M-V": 138.7, "PBE0-D3(BJ)": 128.3, "r²SCAN-D4": 126.8, "ωB97M(2)": 137.7, "CCSD(T)": 138.3}, "agreement": "The 5 values agree on its sign. They span 12 kJ/mol, or 9% of ωB97M-V's.", "its_parts_kJ_per_mol": {"ωB97M-V electronic energy": 135.5, "spin–orbit shift": 0.0, "PBE0-D3(BJ) zero-point energy": 12.5, "heating to 298 K": -9.4}, "PBE0-D3(BJ)_entropy_at_298_K_J_per_mol_K": -130, "ωB97M-V_Gibbs_energy_at_1_bar_kJ_per_mol": {"298 K": 177, "500 K": 202, "700 K": 226}, "D3(BJ)_dispersion's_part_of_PBE0's_value_kJ_per_mol": -7.4}, "saddle_in_PBE0-D3(BJ)": {"imaginary_wavenumber_cm⁻¹": 1070, "breaking": [{"bond": "H–H", "length_Å": 1.014, "order": 0.45}, {"bond": "Ti–O", "length_Å": 2.047, "order": 0.45}], "forming": [{"bond": "O–H", "length_Å": 1.226, "order": 0.37}, {"bond": "Ti–H", "length_Å": 1.933, "order": 0.31}], "moving_hydrogen's_intrinsic_charge_e": 0.23, "centre's_intrinsic_charge_e": 1.45, "atoms_Å": "Ti 0.000 0.000 0.000; C -1.338 -1.368 2.393; O -0.487 -1.082 1.335; H -1.986 -0.514 2.617; H -1.971 -2.230 2.155; H -0.756 -1.607 3.289; C -0.797 -2.291 -1.729; O -0.401 -0.983 -1.446; H -1.709 -2.281 -2.333; H -0.991 -2.853 -0.810; H -0.016 -2.806 -2.296; C -1.054 1.931 -2.140; O -0.245 1.771 -0.997; H -0.755 1.229 -2.920; H -0.951 2.953 -2.512; H -2.111 1.751 -1.909; C 2.806 0.731 -0.515; O 1.752 0.243 0.262; H 3.622 1.045 0.142; H 2.487 1.589 -1.116; H 3.184 -0.048 -1.186; H -1.256 1.205 0.842; H -0.922 1.701 0.023"}}, "rates": {"method": "Transition-state theory for this one path, with no tunnelling or recrossing, for a free precursor molecule in 100 Pa of the co-reactant. It's capped where the step or its reverse would outrun the collisions of hard spheres 5 Å across. It's the forward rate alone, in the high-pressure limit, so a small molecule at a reactor's pressure can be far slower, and a surface far faster. The rates aren't checked against measurements, and an error of 10 kJ/mol changes one 8-fold at 300 °C. The methods share their entropies, whose error can be tenfold too, and isn't in the spread.", "200 °C": {"log10_of_the_rate_per_s": {"ωB97M-V": -11.9, "PBE0-D3(BJ)": -10.8, "r²SCAN-D4": -10.6, "ωB97M(2)": -11.8, "CCSD(T)": -11.9}, "spread_across_methods_in_powers_of_ten": 1.3, "in_ωB97M-V": {"set_by": "the saddle", "ΔH_kJ_per_mol": 136, "log10_of_the_prefactor_of_exp(−ΔH/RT)_per_s": 3.1}}, "300 °C": {"log10_of_the_rate_per_s": {"ωB97M-V": -9.1, "PBE0-D3(BJ)": -8.2, "r²SCAN-D4": -8.1, "ωB97M(2)": -9.1, "CCSD(T)": -9.1}, "spread_across_methods_in_powers_of_ten": 1.1, "in_ωB97M-V": {"set_by": "the saddle", "ΔH_kJ_per_mol": 135, "log10_of_the_prefactor_of_exp(−ΔH/RT)_per_s": 3.2}}, "400 °C": {"log10_of_the_rate_per_s": {"ωB97M-V": -7.2, "PBE0-D3(BJ)": -6.4, "r²SCAN-D4": -6.2, "ωB97M(2)": -7.1, "CCSD(T)": -7.1}, "spread_across_methods_in_powers_of_ten": 0.9, "in_ωB97M-V": {"set_by": "the saddle", "ΔH_kJ_per_mol": 134, "log10_of_the_prefactor_of_exp(−ΔH/RT)_per_s": 3.3}}}, "species": [{"species": "Ti(OMe)4", "name": "tetramethoxotitanium", "formula": "C4H12O4Ti", "spin": "singlet", "starts_relaxed": {"by the learned potential": 32, "by DFT, until clearly higher": 2}, "in_PBE0-D3(BJ)": {"bonds_to_the_centre": [{"ligand": "OMe", "count": 4, "distances_Å": {"Ti–O": 1.792}, "bond_order": 0.96, "relaxed_force_constant_N_per_m": 346, "ligand's_intrinsic_charge_e": -0.38}], "angles_degrees": {"O–Ti–O": [109, 110]}, "centre's_charge_e": {"intrinsic": 1.51, "Bader": 2.32}, "dipole_moment_D": 0.08, "highest_filled_level_eV": -7.65, "orbital_gap_eV": 7.07, "zero_point_energy_kJ_per_mol": 436.7, "entropy_at_298_K_J_per_mol_K": 522, "strongest_harmonic_infrared_bands_[cm⁻¹,km/mol]": [[644, 595], [1167, 660], [1192, 1171], [3005, 403], [3076, 275]], "atoms_Å": "Ti 0.000 0.000 0.000; C -1.435 -0.094 2.677; O -1.194 -0.239 1.314; H -0.596 0.398 3.181; H -2.335 0.509 2.838; H -1.592 -1.073 3.140; C 0.354 -2.254 -2.008; O 0.362 -1.560 -0.803; H 1.362 -2.606 -2.247; H 0.006 -1.621 -2.831; H -0.305 -3.126 -1.939; C -1.805 1.880 -1.556; O -0.682 1.138 -1.204; H -2.161 1.580 -2.547; H -1.558 2.946 -1.591; H -2.620 1.736 -0.839; C 2.861 0.397 0.924; O 1.514 0.661 0.696; H 3.149 -0.582 0.526; H 3.071 0.407 1.998; H 3.481 1.162 0.447"}}, {"species": "H2", "name": "hydrogen", "formula": "H2", "smiles": "[H][H]", "spin": "singlet"}, {"species": "TiH(OMe)3", "name": "hydridotrimethoxotitanium", "formula": "C3H10O3Ti", "spin": "singlet", "starts_relaxed": {"by the learned potential": 32, "by DFT, until clearly higher": 1}, "in_PBE0-D3(BJ)": {"bonds_to_the_centre": [{"ligand": "H", "count": 1, "distances_Å": {"Ti–H": 1.7}, "bond_order": 0.84, "relaxed_force_constant_N_per_m": 171, "ligand's_intrinsic_charge_e": -0.31}, {"ligand": "OMe", "count": 3, "distances_Å": {"Ti–O": 1.771}, "bond_order": 1.03, "relaxed_force_constant_N_per_m": 388, "ligand's_intrinsic_charge_e": -0.34}], "angles_degrees": {"H–Ti–O": [105], "O–Ti–O": [114]}, "centre's_charge_e": {"intrinsic": 1.35, "Bader": 2.19}, "dipole_moment_D": 2.7, "highest_filled_level_eV": -7.74, "orbital_gap_eV": 7.01, "zero_point_energy_kJ_per_mol": 345.5, "entropy_at_298_K_J_per_mol_K": 454, "strongest_harmonic_infrared_bands_[cm⁻¹,km/mol]": [[696, 357], [1208, 1349], [1744, 318], [3015, 270], [3088, 175]], "atoms_Å": "Ti 0.000 0.000 0.000; H -0.875 -1.439 -0.230; C 0.208 0.537 3.047; O -0.182 0.360 1.725; H 0.088 1.584 3.340; H 1.255 0.252 3.191; H -0.414 -0.078 3.703; C -1.522 2.304 -1.411; O -0.788 1.175 -1.065; H -0.889 3.020 -1.943; H -2.351 2.022 -2.066; H -1.933 2.793 -0.522; C 2.817 -0.372 -1.242; O 1.656 -0.406 -0.479; H 2.678 0.231 -2.144; H 3.640 0.053 -0.660; H 3.095 -1.387 -1.541"}}, {"species": "MeOH", "name": "methanol", "formula": "CH4O", "smiles": "CO", "spin": "singlet"}], "run_times": ["search over shapes, conformers and spins, with the learned potential OrbMol-v2, 4 runs (2 to 21 atoms): 10 to 110 s each on 4 vCPUs (AMD EPYC).", "PBE0-D3(BJ) relaxations and vibrations, in the DFT code, 2 runs (17 to 21 atoms): 99 to 201 s each on 8 vCPUs (AMD EPYC).", "single points in four functionals, with PBE0's charges and bond orders, in the DFT code, 3 runs (17 to 23 atoms): 61 to 136 s each on 8 vCPUs (AMD EPYC).", "PBE0-D3(BJ) relaxations and vibrations, in the DFT code, 2 runs (2 to 6 atoms): 3 to 16 s each on 4 vCPUs (AMD EPYC).", "single points in four functionals, with PBE0's charges and bond orders, in the DFT code, 2 runs (2 to 6 atoms): 10 to 20 s each on 4 vCPUs (AMD EPYC).", "CCSD(T) in a triple-zeta basis, and MP2 in a quadruple-zeta one, in the DFT code (21 atoms): 356 s on 32 vCPUs (AMD EPYC).", "CCSD(T) in a triple-zeta basis, and MP2 in a quadruple-zeta one, in the DFT code, 2 runs (2 to 6 atoms): 3 to 5 s each on 4 vCPUs (AMD EPYC).", "CCSD(T) in a triple-zeta basis, and MP2 in a quadruple-zeta one, in the DFT code (17 atoms): 211 s on 16 vCPUs (AMD EPYC).", "search for the saddle point, with the learned potential OrbMol-v2 (23 atoms): 552 s on 4 vCPUs (AMD EPYC).", "PBE0-D3(BJ) saddle search and vibrations, in the DFT code (23 atoms): 106 s on 8 vCPUs (AMD EPYC).", "CCSD(T) in a triple-zeta basis, and MP2 in a quadruple-zeta one, in the DFT code (23 atoms): 23 s on one H200."]}